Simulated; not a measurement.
{"formula": "RbAgCrBr6", "space_group": "P312", "property": "relaxed structure and formation energy", "method": {"name": "r²SCAN+U+rVV10 (U = 1 eV on Cr)", "program": "dft", "known_error": "On oxides and halides with a U in our tests, it missed measured formation enthalpies by 0.03 eV per atom and volumes by 2% on average. Its competing phases and elements may have used any of our builds. Put on one zero, their energies agreed within 0.13 meV per atom in nine of ten, but about one magnetic run in fifty ended in another state."}, "notes": ["A learned potential took the relaxation's first steps, and DFT finished it. No distortion of lower symmetry was looked for, except any that an order of spins or orbitals brings, so the crystal may be unstable against one.", "The hull is built from a list of measured and predicted phases of these elements, in the same method. Most of those were relaxed by a learned potential and then loosely by DFT, which in a few left the potential's cell as it was.", "The energies of the metals with a U, and of O₂, F₂ and Cl₂, each have a shift that is fitted to measured formation enthalpies.", "The states at the Fermi level are averaged over about 0.1 eV.", "The formation energy is relative to bcc Rb, fcc Ag, Cr's fitted energy and solid Br₂.", "Our list of phases has no other structure of this formula, so none was compared.", "r²SCAN+U+rVV10 can choose the wrong magnetic order, or give one to a crystal that really has none."], "caution": "Some of these results are doubtful; see the notes after them.", "structure": {"cell": {"a": 6.82, "c": 7.399}, "sites": [["Rb", "1a", 0, 0, 0], ["Ag", "1d", "1/3", "2/3", 0.5], ["Cr", "1f", "2/3", "1/3", 0.5], ["Br", "6l", 0.3818, 0.0245, 0.7006]], "relaxed_in": "r²SCAN+U+rVV10 (U = 1 eV on Cr)", "before_relaxation": {"source": "a calculated one from the Alexandria database", "space_group": "P312", "cell": {"a": 6.984, "c": 7.587}, "sites": [["Rb", "1a", 0, 0, 0], ["Ag", "1d", "1/3", "2/3", 0.5], ["Cr", "1f", "2/3", "1/3", 0.5], ["Br", "6l", 0.3864, 0.0302, 0.6935]]}}, "values": {"formation_energy_eV_per_atom": -0.927, "energy_above_hull_meV_per_atom": 96, "band_gap_eV": 0.0, "states_at_fermi_level_per_eV_per_atom": 0.9, "unenhanced_sommerfeld_coefficient_mJ_per_K2_per_mol_of_atoms": 2.11, "density_g_per_cm3": 4.04, "volume_Å3_per_atom": 33.12, "magnetic_order": "ferrimagnetic", "kind_of_order_is_decided_in_this_method": false, "net_moment_μB_per_formula_unit": 2.0, "dimensions_of_bonding": 3, "is_polar": false, "nearest_neighbours_Å": {"Cr–Br": 2.51, "Ag–Br": 2.73, "Rb–Br": 3.36}, "neighbours": {"Rb": "6 Br at 3.36 Å [RbBr₆ octahedron, angles 81 to 102°]", "Ag": "6 Br at 2.73 Å [AgBr₆ octahedron, angles 79 to 96°]", "Cr": "6 Br at 2.51 Å [CrBr₆ octahedron, angles 87 to 96°]", "Br": "1 Cr at 2.51 Å, 1 Ag at 2.73 Å (Cr–Br–Ag 97°) and 1 Rb at 3.36 Å"}, "shortest_distances_of_other_pairs_Å": {"Ag–Cr": 3.94}, "lowest_mixture_of_other_formulas": [{"formula": "RbAgBr3", "space_group": "P4mm", "share_of_atoms": 0.556, "formation_energy_eV_per_atom": -1.043, "structure_is_from": "the Materials Project"}, {"formula": "CrBr3", "space_group": "R-3", "share_of_atoms": 0.444, "formation_energy_eV_per_atom": -0.996, "structure_is_from": "the Materials Project"}], "energy_above_that_mixture_meV_per_atom": 96}, "notes_on_the_results": {"notes": ["Through its 6 Br, Ag shares edges with 3 Cr. Through its 6 Br, Cr shares edges with 3 Ag. That count leaves out Rb.", "The magnetic order is undecided, since the lowest states are too close to rank with confidence.", "Occupations of the d shells' natural orbitals, out of 1 for each spin, with U = 1 eV on Cr: Cr, majority 0.99 × 2, 0.98, 0.42 × 2 and minority 0.25 × 2, 0.07 × 3.", "The electrons with a U may settle in several states, and this is the lowest that a search found in this cell.", "The crystal comes out as a metal with its U, which suits insulators: a U favours moments, and an order of charges or orbitals that would open a gap can be missed."]}, "run_times": {"relaxation_and_ground_state": ["The learned potential PET-OMat, first guess at the structure, which DFT may not use (9 atoms): 8 s on 4 vCPUs (AMD EPYC).", "r²SCAN+U+rVV10 single point, 16 runs (9 atoms, spin-polarised): from 20 s to 44 s (both of those: 48 k-points) on 4 vCPUs (Intel Xeon), summing to 8.0 min.", "r²SCAN+U+rVV10 single point, 17 runs (spin-polarised): from 9 s (9 atoms, 81 k-points, light settings) to 42 s (18 atoms, 256 k-points) on 16 vCPUs, summing to 6.3 min.", "r²SCAN+U+rVV10 search for the lowest filling of the orbitals, 2 runs (9 atoms, 12 k-points, spin-polarised, light settings): 34 to 51 s each on 4 vCPUs (Intel Xeon).", "r²SCAN+U+rVV10 relaxation (9 atoms, 150 k-points, spin-polarised, 7 steps): 37 s on 16 vCPUs (Intel Xeon).", "r²SCAN+U+rVV10 single point (9 atoms, 5×5×5 k-mesh, light settings): 23 s on 4 vCPUs (Intel Xeon).", "r²SCAN+U+rVV10 single point with band energies, 2 runs (9 atoms, 8×8×8 k-mesh, spin-polarised): 20 s (bands at 45 k-points) and 39 s (bands at 113 k-points) on 16 vCPUs.", "Together these used 2.8 vCPU-hours."]}}